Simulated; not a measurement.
{"formula": "Sn2GeBr6", "space_group": "P-3m1", "property": "Bader charges", "method": {"name": "r²SCAN+rVV10, with Bader's analysis of the density", "program": "our DFT code", "known_error": "In our tests on over 100 crystals, our DFT code's and VASP's mean charges of an element differed by 0.01 e in the median, and by about 0.3 e at most, in perchlorates, where our DFT code's match a calculation with all the electrons."}, "notes": ["Sites are numbered by element in the order of the structure's list, and are given only where an element's atoms differ by 0.05 e or more.", "A Bader charge is not an oxidation state: in a salt it's usually smaller, and in an alloy it also counts how the atoms share the space.", "Our own script averages the atoms' charges, and gives any maximum of the density on a bond between two like atoms of a non-metal or metalloid to those atoms.", "The values leave out spin–orbit coupling.", "The remaining notes are on the crystal's structure and ground state.", "The gap of a halide in r²SCAN+rVV10 is typically 25 to 35% too narrow, by our tests."], "structure": {"cell": {"a": 4.184, "c": 19.142}, "sites": [["Sn", "2d", "1/3", "2/3", 0.3293], ["Ge", "1a", 0, 0, 0], ["Br", "2c", 0, 0, 0.2383], ["Br", "2d", "1/3", "2/3", 0.079], ["Br", "2d", "1/3", "2/3", 0.5797]], "relaxed_in": "r²SCAN+rVV10", "starting_structure": "a calculated one from the Open Quantum Materials Database"}, "values": {"mean_charges_e": {"Sn": 1.16, "Ge": 1.02, "Br": -0.56}, "charges_of_unlike_sites_e": {"Br1": -0.58, "Br2": -0.51, "Br3": -0.58}, "mean_basin_volumes_Å3": {"Sn": 23.0, "Ge": 18.5, "Br": 37.3}}, "ground_state": {"method": "r²SCAN+rVV10", "program": "our DFT code", "energy_above_hull_meV_per_atom": 51, "magnetic_order": "none"}, "run_times": {"this_property": ["Our DFT code, r²SCAN+rVV10 single point with Bader charges (9 atoms, 162 k-points): 27 s on 4 vCPUs (Intel Xeon)."]}}